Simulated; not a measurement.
{"material": "amorphous SiO₂/largely crystalline HfO₂ with an oxide layer of 75% Ge and 25% Gd", "family": "dipole layers between amorphous silica and largely crystalline hafnia", "design": {"dopant": "Gd", "codopant": "Ge", "share": 75}, "added_cations_1e14_per_cm2": {"Gd": 1.81, "Ge": 5.44}, "method": "Learned potentials made this structure. NEP89 quenched the two films, and PET-MAD relaxed them, and then, with every mass set to 25 u, melted the middle of the stack at 5000 K, held it at 3200 K for 4.5 ps, cooled it to 1400 K in 9 ps and then to 100 K, and relaxed it. r²SCAN in VASP at 420 eV (PAW, Γ point, dipole correction) then relaxed it for up to 12 steps, towards 0.12 eV/Å. Atoms tagged 0 stayed where the potentials put them, and those tagged 2 moved as one body. A threshold shift is the vacuum step of a blank, which is the same stack with a layer of HfO₂, less this stack's. The learned potential is poor for open 4f shells, so it melted Y in place of Gd, and only the DFT relaxation tells the two apart. There Gd is trivalent, with its 4f electrons held in the core, so their levels are left out of the gap. Our DFT code has no PAW file of Eu, Gd or Yb with 4f in the core, so VASP calculated these cells. The undoped ones are our DFT code's.", "check_against_measurements": "This method missed its check: for six elements, differences between mean shifts were 0.32 V off, where 0.25 was allowed and predicting no change gives 0.44. That supports a large change's direction, and not its size. The other quantities are unchecked. Measured with Gd alone, in other stacks: about −0.35 V from a cap of unknown dose, though +0.11 V without the gate's silicon overlayer (Caraveo-Frescas et al., Applied Physics Letters, 2012). No measured shift was compared for Ge.", "limits": "There is no silicon channel, gate metal or fixed charge, and the layer was put at the interface by hand. The potentials have no explicit long-range electrostatics. PET-MAD's energies favour large dipoles more than r²SCAN's do, so it probably exaggerates differences between layers. The slab's free faces can set its gap. The melt's height is fixed by an assumed volume for each oxide, which the added thickness mostly repeats.", "note": "This is one small glass. Its step scatters from glass to glass by 0.6 to 1.2 V, depending on the layer, so only the mean of many is a prediction. A state's shares are of its weight inside VASP's PAW spheres, and another division would give other shares.", "zero_of_the_shifts": "The blank only adds HfO₂ to HfO₂, which should shift nothing, yet its vacuum step lies 0.26 ± 0.05 V from that of the stack with no layer, for an unknown cause. So the zero of these shifts is unsure by about that much, and those from the blank were mostly more negative than the measured ones. This layer's mean shift is negative from the blank and positive from the stack with no layer, so the calculation doesn't show which way it moves a threshold.", "threshold_shift_of_all_cells_V": {"mean": -0.176, "standard_error": 0.08, "cells": 125, "mean_from_the_stack_with_no_layer": 0.092}, "r2SCAN": {"vacuum_step_hafnia_less_silica_eV": -0.847, "slab_gap_eV": 4.173, "highest_filled_state_shares": {"Si": 0.0, "O": 0.9, "Hf": 0.09, "Gd": 0.0, "Ge": 0.0}, "lowest_empty_state_shares": {"Si": 0.01, "O": 0.35, "Hf": 0.33, "Gd": 0.08, "Ge": 0.22}, "threshold_shift_V": -0.571, "largest_force_left_eV_per_angstrom": 0.075, "dopants": {"Gd": {"effective_coordination_number": 4.25, "oxygen_bond_angstrom": 2.232, "share_of_its_oxygens_on_Si": 0.67, "share_of_its_oxygens_on_Hf": 0.33}, "Ge": {"effective_coordination_number": 4.28, "oxygen_bond_angstrom": 1.79, "share_of_its_oxygens_on_Si": 0.2, "share_of_its_oxygens_on_Hf": 0.72}}, "Si_O_Si_bridges": 43, "oxygens_on_one_Si": 10, "O_O_bonds": 0}, "structure_from_the_learned_potentials": {"cell_angstrom": [10.5, 10.5, 29.0], "elements": "Si O O Si Si Si Si O O Si Si O Si O O O O O O Si O O Si O O O O Si O Si O Si O O O O O O Si O O O Si O Si O Si Si O Si O Si Si O O Si O O O O O O O Si O Si O O O O O O O O O Hf Hf Hf O O O Hf O Hf O Hf O Hf Hf Hf O O O Hf O O Hf Hf O O Hf Hf O O O Hf O O Hf O O Hf O O O O O Hf Hf O O Hf O O Hf O O Hf Hf O O O O O O O O O O O Hf O O O Gd O O Ge O O Ge Ge O Ge O O O O Gd Ge O O O O O Ge O", "tags": "00011000001101010111011001100101111101110100111110001101111001001010101012121222221222212211211211212121112211121121212211221222211121121121112211111111111111111111111", "positions_angstrom": [[0.76, 0.581, 5.835], [4.452, 4.374, 8.001], [8.65, 3.185, 6.724], [1.379, 0.942, 12.614], [9.232, 3.409, 10.115], [4.683, 7.5, 6.535], [5.706, 1.906, 5.928], [0.191, 9.733, 6.542], [2.17, 0.05, 5.183], [8.631, 1.666, 6.135], [7.171, 6.828, 10.921], [3.828, 7.096, 10.562], [9.533, 9.768, 7.684], [4.825, 4.742, 16.48], [4.379, 6.017, 5.922], [7.636, 8.313, 19.689], [1.183, 1.844, 6.76], [0.943, 0.004, 11.354], [9.058, 4.266, 13.736], [8.186, 1.611, 11.006], [5.341, 3.475, 5.663], [5.606, 9.931, 9.173], [4.361, 5.715, 11.242], [3.704, 10.429, 7.438], [3.813, 7.754, 7.89], [5.05, 10.489, 11.693], [9.948, 3.999, 11.431], [9.352, 4.511, 7.328], [2.787, 3.875, 6.024], [9.664, 3.105, 12.778], [4.206, 8.718, 5.544], [3.522, 7.627, 14.833], [10.2, 9.804, 9.148], [5.083, 2.645, 12.101], [1.298, 10.434, 13.906], [7.49, 0.21, 10.799], [7.197, 1.58, 5.385], [6.615, 8.361, 11.33], [3.117, 4.522, 8.959], [5.974, 5.775, 11.161], [8.646, 0.603, 7.378], [3.705, 4.453, 10.44], [1.56, 3.396, 6.972], [2.054, 3.38, 8.517], [2.95, 7.403, 9.211], [0.528, 2.265, 13.044], [8.802, 5.877, 13.548], [4.259, 1.412, 11.428], [1.981, 8.645, 9.545], [7.62, 7.162, 7.683], [9.89, 1.242, 5.142], [4.726, 0.668, 8.468], [6.146, 9.81, 10.707], [2.856, 1.421, 12.2], [8.622, 8.436, 7.68], [0.653, 9.244, 10.321], [7.412, 6.862, 9.304], [4.135, 1.474, 9.775], [3.976, 5.331, 12.759], [9.582, 4.357, 8.924], [0.354, 4.46, 6.693], [10.164, 6.571, 14.17], [4.675, 0.869, 5.208], [4.265, 4.461, 6.377], [8.535, 1.917, 12.57], [3.661, 10.243, 5.813], [2.311, 5.946, 8.815], [8.454, 5.859, 7.099], [9.591, 1.796, 10.132], [5.608, 1.663, 7.545], [7.624, 3.059, 10.399], [6.298, 7.531, 6.796], [9.616, 7.2, 17.678], [6.505, 1.542, 23.856], [1.905, 10.177, 18.033], [5.067, 1.541, 22.33], [1.514, 10.433, 15.983], [10.322, 5.036, 22.326], [6.179, 10.29, 22.043], [8.95, 5.035, 23.794], [3.653, 6.796, 21.85], [10.317, 1.54, 22.327], [9.777, 3.301, 18.057], [5.064, 8.542, 22.336], [3.651, 10.294, 21.848], [7.652, 10.289, 23.428], [8.911, 3.281, 21.842], [5.984, 8.543, 18.584], [7.655, 6.789, 23.428], [7.655, 3.286, 23.426], [5.132, 7.141, 14.917], [7.075, 5.608, 16.874], [3.694, 8.546, 23.808], [3.316, 6.611, 19.739], [4.812, 5.112, 20.23], [8.905, 6.791, 21.843], [3.294, 10.29, 19.712], [0.887, 8.533, 18.476], [1.253, 8.541, 23.855], [2.231, 4.988, 19.952], [2.402, 6.791, 23.432], [8.834, 3.449, 19.705], [6.188, 3.289, 22.035], [9.526, 1.519, 20.134], [0.682, 8.532, 16.204], [3.065, 3.237, 19.827], [0.938, 3.288, 22.035], [6.51, 5.037, 23.856], [3.854, 2.973, 16.476], [6.127, 4.284, 14.176], [4.922, 6.825, 18.361], [2.404, 3.289, 23.429], [5.441, 1.565, 16.928], [6.969, 0.201, 18.902], [0.931, 6.791, 22.042], [4.85, 8.71, 20.245], [0.929, 10.292, 22.042], [8.929, 6.713, 19.71], [2.4, 10.292, 23.432], [8.946, 8.541, 23.798], [2.204, 3.126, 17.673], [8.73, 10.224, 19.719], [3.695, 1.541, 23.804], [3.66, 3.287, 21.846], [5.882, 4.923, 18.389], [6.18, 6.792, 22.044], [1.258, 5.038, 23.855], [10.316, 8.542, 22.328], [5.071, 5.038, 22.331], [7.582, 5.318, 19.501], [2.849, 7.973, 13.423], [10.128, 8.553, 20.147], [8.901, 10.292, 21.841], [2.321, 8.473, 19.934], [4.853, 1.34, 20.088], [6.506, 8.54, 23.858], [2.242, 1.46, 20.047], [3.393, 9.007, 15.765], [1.253, 1.544, 23.856], [7.163, 8.542, 16.819], [0.849, 6.35, 16.248], [10.018, 5.074, 20.231], [3.699, 5.04, 23.8], [8.945, 1.536, 23.801], [6.89, 8.634, 14.445], [8.96, 9.054, 14.975], [4.572, 3.254, 18.474], [0.562, 3.043, 16.966], [7.544, 6.441, 14.431], [3.208, 1.014, 15.982], [8.951, 8.66, 16.678], [4.58, 10.413, 16.222], [8.347, 6.412, 12.004], [5.906, 1.645, 18.67], [9.584, 9.819, 17.895], [0.545, 4.46, 15.979], [1.762, 6.768, 18.06], [0.084, 8.123, 11.3], [0.735, 8.3, 13.302], [4.65, 3.804, 13.371], [4.576, 9.913, 17.965], [3.547, 3.196, 14.536], [7.007, 2.99, 18.89], [2.594, 6.453, 15.462], [5.685, 10.238, 14.94], [6.123, 5.574, 15.402], [0.405, 1.528, 16.159]]}, "structure_after_r2SCAN": {"cell_angstrom": [10.5, 10.5, 29.0], "elements": "Si O O Si Si Si Si O O Si Si O Si O O O O O O Si O O Si O O O O Si O Si O Si O O O O O O Si O O O Si O Si O Si Si O Si O Si Si O O Si O O O O O O O Si O Si O O O O O O O O O Hf Hf Hf O O O Hf O Hf O Hf O Hf Hf Hf O O O Hf O O Hf Hf O O Hf Hf O O O Hf O O Hf O O Hf O O O O O Hf Hf O O Hf O O Hf O O Hf Hf O O O O O O O O O O O Hf O O O Gd O O Ge O O Ge Ge O Ge O O O O Gd Ge O O O O O Ge O", "tags": "00011000001101010111011001100101111101110100111110001101111001001010101012121222221222212211211211212121112211121121212211221222211121121121112211111111111111111111111", "positions_angstrom": [[0.76, 0.581, 5.835], [4.452, 4.374, 8.001], [8.65, 3.185, 6.724], [1.337, 0.826, 12.609], [9.271, 3.372, 10.094], [4.683, 7.5, 6.535], [5.706, 1.906, 5.928], [0.191, 9.733, 6.542], [2.17, 0.05, 5.183], [8.631, 1.666, 6.135], [7.142, 6.774, 10.894], [3.817, 7.084, 10.546], [9.533, 9.768, 7.684], [4.613, 4.579, 16.347], [4.379, 6.017, 5.922], [7.332, 8.12, 19.48], [1.183, 1.844, 6.76], [0.832, -0.121, 11.379], [8.941, 4.136, 13.684], [8.287, 1.505, 10.916], [5.341, 3.475, 5.663], [5.632, 9.927, 9.137], [4.318, 5.699, 11.244], [3.704, 10.429, 7.438], [3.813, 7.754, 7.89], [5.159, 10.472, 11.664], [9.959, 3.941, 11.432], [9.352, 4.511, 7.328], [2.787, 3.875, 6.024], [9.673, 3.016, 12.765], [4.206, 8.718, 5.544], [3.341, 7.509, 14.7], [10.196, 9.812, 9.13], [5.003, 2.6, 12.04], [1.15, 10.316, 13.874], [7.603, 0.098, 10.688], [7.197, 1.58, 5.385], [6.614, 8.318, 11.316], [3.112, 4.523, 8.951], [5.932, 5.748, 11.153], [8.646, 0.603, 7.378], [3.676, 4.44, 10.433], [1.56, 3.396, 6.972], [2.054, 3.38, 8.517], [2.941, 7.394, 9.198], [0.564, 2.208, 13.011], [8.664, 5.745, 13.522], [4.242, 1.32, 11.417], [1.971, 8.634, 9.523], [7.62, 7.162, 7.683], [9.89, 1.242, 5.142], [4.726, 0.668, 8.468], [6.208, 9.777, 10.65], [2.846, 1.176, 12.184], [8.622, 8.436, 7.68], [0.615, 9.174, 10.277], [7.381, 6.842, 9.286], [4.092, 1.411, 9.772], [3.918, 5.297, 12.749], [9.582, 4.357, 8.924], [0.354, 4.46, 6.693], [10.021, 6.444, 14.132], [4.675, 0.869, 5.208], [4.265, 4.461, 6.377], [8.61, 1.778, 12.49], [3.661, 10.243, 5.813], [2.304, 5.942, 8.79], [8.454, 5.859, 7.099], [9.688, 1.77, 10.054], [5.608, 1.663, 7.545], [7.672, 2.95, 10.35], [6.298, 7.531, 6.796], [9.367, 7.024, 17.511], [6.154, 1.351, 23.664], [1.619, 10.006, 17.922], [4.716, 1.35, 22.138], [1.237, 10.304, 15.932], [9.972, 4.845, 22.134], [5.828, 10.098, 21.851], [8.599, 4.844, 23.602], [3.302, 6.605, 21.659], [9.966, 1.349, 22.135], [9.509, 3.174, 17.909], [4.714, 8.351, 22.144], [3.3, 10.103, 21.656], [7.302, 10.098, 23.236], [8.561, 3.089, 21.651], [5.68, 8.36, 18.401], [7.304, 6.597, 23.236], [7.305, 3.094, 23.234], [4.946, 7.017, 14.82], [6.843, 5.498, 16.841], [3.343, 8.355, 23.616], [3.0, 6.457, 19.558], [4.47, 4.902, 20.053], [8.554, 6.599, 21.651], [2.999, 10.125, 19.548], [0.598, 8.353, 18.338], [0.902, 8.35, 23.663], [1.927, 4.832, 19.772], [2.052, 6.599, 23.24], [8.529, 3.264, 19.536], [5.837, 3.098, 21.843], [9.206, 1.327, 19.954], [0.456, 8.39, 16.07], [2.78, 3.092, 19.64], [0.588, 3.097, 21.843], [6.16, 4.845, 23.664], [3.606, 2.825, 16.33], [6.014, 4.156, 14.134], [4.628, 6.644, 18.219], [2.053, 3.097, 23.237], [5.189, 1.413, 16.744], [6.69, 0.011, 18.738], [0.581, 6.599, 21.85], [4.54, 8.521, 20.059], [0.579, 10.1, 21.85], [8.604, 6.515, 19.534], [2.049, 10.1, 23.24], [8.595, 8.349, 23.606], [1.944, 2.988, 17.504], [8.433, 10.028, 19.539], [3.344, 1.35, 23.612], [3.31, 3.096, 21.655], [5.59, 4.737, 18.278], [5.829, 6.6, 21.852], [0.908, 4.847, 23.663], [9.966, 8.35, 22.136], [4.72, 4.847, 22.139], [7.266, 5.109, 19.4], [2.752, 7.901, 13.258], [9.81, 8.35, 19.977], [8.551, 10.1, 21.649], [2.011, 8.308, 19.789], [4.566, 1.163, 19.916], [6.155, 8.348, 23.666], [1.977, 1.308, 19.858], [3.16, 8.856, 15.665], [0.902, 1.353, 23.665], [6.88, 8.399, 16.655], [0.634, 6.223, 16.081], [9.697, 4.898, 20.058], [3.348, 4.848, 23.608], [8.594, 1.344, 23.609], [6.654, 8.523, 14.162], [8.723, 8.892, 14.81], [4.296, 3.073, 18.304], [0.295, 2.92, 16.818], [7.386, 6.303, 14.372], [2.928, 0.882, 15.869], [8.662, 8.475, 16.517], [4.323, 10.283, 16.06], [8.298, 6.334, 11.976], [5.633, 1.45, 18.495], [9.321, 9.64, 17.733], [0.32, 4.334, 15.83], [1.522, 6.628, 17.895], [-0.008, 7.998, 11.149], [0.594, 8.192, 13.198], [4.537, 3.724, 13.319], [4.312, 9.78, 17.818], [3.377, 3.05, 14.385], [6.726, 2.807, 18.716], [2.356, 6.345, 15.256], [5.409, 10.082, 14.756], [5.94, 5.471, 15.341], [0.119, 1.39, 16.029]]}, "run_times": ["melt and quench of 2 cells with the learned potential PET-MAD, 64 runs (167 atoms): 2,115 to 6,260 s each on 4 vCPUs (AMD EPYC, Intel Xeon).", "r²SCAN relaxation in VASP, 127 runs (167 atoms): 898 to 16,058 s each on 16 vCPUs (AMD EPYC, Intel Xeon).", "HSE06 single point in VASP, 4 runs (167 atoms): 1,691 to 2,529 s each on 16 vCPUs (AMD EPYC).", "r²SCAN relaxation in VASP, with no result as it passed its time limit: 24,004 s on 16 vCPUs (AMD EPYC)."]}